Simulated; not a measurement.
{"formula": "Ba2FeScO6", "space_group": "Fm-3m", "property": "electronic permittivity and Born charges", "method": {"name": "HSE06 perturbation theory, with the ions held, on the structure from r²SCAN+U (U = 2.5 eV on Fe), in its magnetic order and averaged over that order's domains", "program": "dft", "known_error": "In our tests of HSE06 on 15 magnetic insulators, beside four in which it gave no value or didn't finish, the electronic permittivity was typically 6% from the measured one, and no crystal's mean error was much over 10%, except in two compounds of Eu, whose values were 20 and 51% too high."}, "notes": ["The indices and the reflectance, at normal incidence, hold well below the gap and above the vibrations, and the polarisability is by Clausius and Mossotti's relation.", "Tensors have x along a and y in the plane of a and b, and a Born tensor is that of the atom at its site's listed position, with a row for each direction of the field.", "The structure's stability wasn't tested in HSE06.", "The remaining notes are on the crystal's structure and ground state.", "In our tests on oxides, the gap in r²SCAN with a U missed measured ones by 0.5 eV on average, and was about as often too wide as too narrow.", "r²SCAN+U can choose the wrong magnetic order, or give one to a crystal that really has none."], "caution": "Some of these results are doubtful; see the notes after them.", "values": {"electronic_permittivity": 6.32, "refractive_index": 2.51, "principal_refractive_indices": [2.514, 2.514, 2.514], "birefringence": 0.0, "reflectance_below_the_gap": 0.186, "electronic_polarisability_Å3_per_formula_unit": 19.6, "electronic_permittivity_tensor": [[6.32, 0, 0], [0, 6.32, 0], [0, 0, 6.32]], "born_charges_e": [{"site": "Ba", "mean": 2.72}, {"site": "Fe", "mean": 4.88}, {"site": "Sc", "mean": 6.51}, {"site": "O", "mean": -2.8, "tensor": [[-5.09, 0, 0], [0, -1.66, 0], [0, 0, -1.66]]}]}, "structure": {"cell": {"a": 8.01}, "sites": [["Ba", "8c", 0.25, 0.25, 0.25], ["Fe", "4a", 0, 0, 0], ["Sc", "4b", 0.5, 0.5, 0.5], ["O", "24e", 0.2361, 0, 0]], "relaxed_in": "r²SCAN+U (U = 2.5 eV on Fe)", "starting_structure": "a calculated one from the Alexandria database"}, "ground_state": {"method": "r²SCAN+U", "program": "dft", "energy_above_hull_meV_per_atom": 10, "magnetic_order": "antiferromagnetic"}, "notes_on_the_results": {"notes": ["Where the gap without exact exchange is narrow or closed, as it is here, HSE06's electronic permittivity can be far off.", "The remaining notes are on the crystal's structure and ground state.", "In rougher runs, whose k-points may differ, another magnetic order lies only 0.3 meV per Fe above the one that is given, and has a gap in r²SCAN+U that is about 0.5 eV narrower."]}, "run_times": {"this_property": ["HSE06 single point (20 atoms, 32 k-points, spin-polarised): 33 s on 16 vCPUs (AMD EPYC).", "HSE06 DFPT permittivity and Born charges with their ground state (20 atoms, 32 k-points, further k-points of its own for the field's response, spin-polarised): 5.9 min on 32 vCPUs (AMD EPYC).", "Together these used 3.3 vCPU-hours."]}}